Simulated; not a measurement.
{"formula": "ZnSnAs2", "space_group": "R3m", "property": "orbital make-up of the electronic states", "method": {"name": "r²SCAN+rVV10, with Löwdin's projections of the states", "program": "our DFT code", "known_error": "In our tests on 61 crystals, our DFT code and VASP agreed within 0.05 eV on a centre and 1 point on a share nine times in ten, but another choice of orbitals often changes a share by 10 to 60% of itself, and typically moves a centre by 0.1 eV, or by 0.3 for an early metal's d and 0.7 for a metal's p."}, "notes": ["Our DFT code projects the states on free atoms' orbitals, made orthogonal by Löwdin's method, and our own script averages over energy, so counts and shares are approximate.", "A shell's centre is the mean energy of the middle 80% of its filled states, over all its element's atoms, and its marks are the means around their 10% and 90% points. Its count includes its share of the bonds, so a formally empty shell has one too.", "In our tests against measurement (in arXiv:1505.05245 and arXiv:2007.11150), r²SCAN put the d states of Zn and Cd 1.6 to 3.2 eV too high.", "Energies are from the Fermi level, and states are counted down to −17 eV. A shell may have gaps between its marks, so its centre is a mean and needn't be a level. Weight in a distant band can pull a mark far out, and the centre too.", "Densities of states are of both spins, and are converged to about 5%, except beside narrow peaks and in dips. Those at the Fermi level are averaged over about 0.1 eV, so beside a steep edge they take in its tail.", "The rest of the states lies in shells that aren't named, such as most elements' outer s, or in no orbital, as between the atoms. Most metals' empty p shells aren't projected on, so their neighbours' counts and shares take in part of that weight.", "These states are calculated without spin–orbit coupling, which would split Sn 5p."], "caution": "The crystal's structure or ground state is in some doubt; see the notes after the results.", "values": {"filled_shells": {"Zn 3d": {"electrons_per_atom": 10.0, "centre_eV": -7.15, "lower_mark_eV": -7.4, "upper_mark_eV": -6.8}, "Sn 5s": {"electrons_per_atom": 1.3, "centre_eV": -8.46, "lower_mark_eV": -12.7, "upper_mark_eV": -5.2}, "Sn 5p": {"electrons_per_atom": 2.2, "centre_eV": null, "lower_mark_eV": null, "upper_mark_eV": -2.1}, "As 4s": {"electrons_per_atom": 1.7, "centre_eV": -11.16, "lower_mark_eV": -12.7, "upper_mark_eV": -5.4}, "As 4p": {"electrons_per_atom": 4.0, "centre_eV": -3.19, "lower_mark_eV": -6.8, "upper_mark_eV": -1.2}}, "states_at_the_fermi_level_per_eV_per_atom": 0.017, "mean_states_per_eV_per_atom_in_ranges_from_the_fermi_level": {"−1.5 to 0 eV": 0.25, "−0.3 to 0 eV": 0.049, "0 to 0.3 eV": 0.024, "0 to 1.5 eV": 0.22}, "shares_at_the_fermi_level_percent": {"As 4p": 82, "Sn 5s": 4, "Zn 3d": 4, "Sn 5p": 3, "As 4s": 2, "the rest": 5}, "states_at_the_fermi_level_per_eV_per_atom_of_its_element": {"Zn 3d": 0.003, "Sn 5s": 0.003, "Sn 5p": 0.002, "As 4s": 0.001, "As 4p": 0.028}}, "structure": {"cell": {"a": 4.136, "c": 20.218}, "sites": [["Zn", "3a", 0, 0, 0], ["Sn", "3a", 0, 0, 0.4817], ["As", "3a", 0, 0, 0.355], ["As", "3a", 0, 0, 0.873]], "relaxed_in": "r²SCAN+rVV10", "starting_structure": "a calculated one from the Alexandria database"}, "ground_state": {"method": "r²SCAN+rVV10", "program": "our DFT code", "energy_above_hull_meV_per_atom": 41, "magnetic_order": "none"}, "notes_on_the_results": {"notes": ["Part of Sn 5p lies far down, among the s bands, which pull its lower mark down to −11.8 eV, and can pull its centre too, which comes out at −4.85 eV, so neither is given as a value.", "Within 1.5 eV of the Fermi level the density of states, per eV and atom and averaged over about 0.1 eV, is highest (0.57) at the upper end of that range. Within 1.5 eV of the Fermi level it is lowest (0.011) at +0.05 eV.", "The remaining notes are on the crystal's structure and ground state.", "The crystal lies 41 meV per atom above another structure of this formula, a measured one (COD 2310651) in space group I-42d.", "The ground state's bands, in r²SCAN+rVV10, touch or overlap only slightly, and that functional can close a real gap."]}, "run_times": {"this_property": ["Our DFT code, r²SCAN+rVV10 single point with density of states (4 atoms, 10×10×10 k-mesh, 19×19×19 k-mesh for the density of states): 24 s on 16 vCPUs (AMD EPYC)."]}}